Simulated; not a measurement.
{"formula": "Cr2CoIr", "space_group": "I4/mmm", "property": "orbital make-up of the electronic states", "method": {"name": "r²SCAN, with Löwdin's projections of the states", "program": "our DFT code", "known_error": "In our tests on 61 crystals, our DFT code and VASP agreed within 0.05 eV on a centre and 1 point on a share nine times in ten, but another choice of orbitals often changes a share by 10 to 60% of itself, and typically moves a centre by 0.1 eV, or by 0.3 for an early metal's d and 0.7 for a metal's p."}, "notes": ["Our DFT code projects the states on free atoms' orbitals, made orthogonal by Löwdin's method, and our own script averages over energy, so counts and shares are approximate.", "A shell's centre is the mean energy of the middle 80% of its filled states, over all its element's atoms, and its marks are the means around their 10% and 90% points. Its count includes its share of the bonds, so a formally empty shell has one too.", "Energies are from the Fermi level, and states are counted down to −12 eV, or −17 for Cr 3d. A shell may have gaps between its marks, so its centre is a mean and needn't be a level. Weight in a distant band can pull a mark far out, and the centre too.", "Densities of states are of both spins, and are converged to about 5%, except beside narrow peaks and in dips. Those at the Fermi level are averaged over about 0.1 eV, so beside a steep edge they take in its tail.", "The rest of the states lies in shells that aren't named, such as most elements' outer s, or in no orbital, as between the atoms. Most metals' empty p shells aren't projected on, so their neighbours' counts and shares take in part of that weight.", "These states are calculated without spin–orbit coupling, which would split Ir 5d.", "The remaining notes are on the crystal's structure and ground state.", "r²SCAN puts the magnetic metals Cr, Fe and Co too low in energy beside many of their compounds, so one that has been made can seem unstable, most of all where that element is among its competing phases.", "r²SCAN can give a metal moments that are too large, or that the real one lacks, and can choose the wrong order.", "r²SCAN's large moments on Cr made several metals' volumes over 5% too large in our tests."], "caution": "The crystal's structure or ground state is in some doubt; see the notes after the results.", "values": {"filled_shells": {"Cr 3d": {"electrons_per_atom": 5.0, "centre_eV": -2.02, "lower_mark_eV": -4.6, "upper_mark_eV": -0.5}, "Co 3d": {"electrons_per_atom": 7.7, "centre_eV": -2.42, "lower_mark_eV": -4.5, "upper_mark_eV": -0.7}, "Ir 5d": {"electrons_per_atom": 8.0, "centre_eV": -3.36, "lower_mark_eV": -5.0, "upper_mark_eV": -0.9}}, "states_at_the_fermi_level_per_eV_per_atom": 1.0, "mean_states_per_eV_per_atom_in_ranges_from_the_fermi_level": {"−1.5 to 0 eV": 1.42, "−0.3 to 0 eV": 1.1, "0 to 0.3 eV": 0.97, "0 to 1.5 eV": 0.65}, "shares_at_the_fermi_level_percent": {"Cr 3d": 42, "Co 3d": 25, "Ir 5d": 17, "the rest": 16}, "states_at_the_fermi_level_per_eV_per_atom_of_its_element": {"Cr 3d": 0.84, "Co 3d": 0.99, "Ir 5d": 0.7}}, "structure": {"cell": {"a": 3.652, "c": 7.689}, "sites": [["Cr", "4d", 0, 0.5, 0.25], ["Co", "2a", 0, 0, 0], ["Ir", "2b", 0, 0, 0.5]], "relaxed_in": "r²SCAN", "starting_structure": "a calculated one from the Alexandria database"}, "ground_state": {"method": "r²SCAN", "program": "our DFT code", "energy_above_hull_meV_per_atom": 102, "magnetic_order": "antiferromagnetic"}, "notes_on_the_results": {"notes": ["Within 1.5 eV of the Fermi level the density of states, per eV and atom and averaged over about 0.1 eV, is highest (1.86) at −0.70 eV. It stays above half of that from −2.83 to +0.23 eV, which reaches beyond those 1.5 eV. Within 1.5 eV of the Fermi level it is lowest (0.31) at the upper end of that range.", "The remaining notes are on the crystal's structure and ground state.", "In its magnetic order, a distortion strains the crystal by up to 2.2% and shifts atoms by up to 0.02 Å, which is averaged out in the structure that is given."]}, "run_times": {"this_property": ["Our DFT code, r²SCAN single point with density of states (8 atoms, 500 k-points, 2,916-point k-mesh for the density of states, spin-polarised): 61 s on 16 vCPUs (AMD EPYC)."]}}